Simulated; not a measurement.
{"formula": "Sr2Zn3AlGe4", "space_group": "P-4m2", "property": "relaxed structure and formation energy", "method": {"name": "r²SCAN", "program": "dft", "known_error": "On alloys and other crystals with few anions or none in our tests, it missed measured formation enthalpies by 0.05 eV per atom and volumes by 1.5% on average. Its competing phases and elements may have used any of our builds. Put on one zero, their energies agreed within 0.13 meV per atom in nine of ten, but about one magnetic run in fifty ended in another state."}, "notes": ["A learned potential took the relaxation's first steps, and DFT finished it. No distortion of lower symmetry was looked for, except any that an order of spins or orbitals brings, so the crystal may be unstable against one.", "The hull is built from a list of measured and predicted phases of these elements, in the same method. Most of those were relaxed by a learned potential and then loosely by DFT, which in a few left the potential's cell as it was.", "The states at the Fermi level are averaged over about 0.1 eV.", "A label such as Zn1 counts that element's sites, in the structure's order.", "The formation energy is relative to fcc Sr (ferromagnetic in r²SCAN, unlike the real metal; the moments lower that metal by about 8 meV per Sr atom), hcp Zn, fcc Al and diamond Ge.", "Our list of phases has no other structure of this formula, so none was compared."], "structure": {"cell": {"a": 4.426, "c": 10.496}, "sites": [["Sr", "2g", 0, 0.5, 0.2576], ["Zn", "1a", 0, 0, 0], ["Zn", "2g", 0, 0.5, 0.6279], ["Al", "1b", 0.5, 0.5, 0], ["Ge", "1c", 0.5, 0.5, 0.5], ["Ge", "1d", 0, 0, 0.5], ["Ge", "2g", 0, 0.5, 0.8664]], "relaxed_in": "r²SCAN", "before_relaxation": {"source": "a calculated one from the Alexandria database", "space_group": "P-4m2", "cell": {"a": 4.448, "c": 10.669}, "sites": [["Sr", "2g", 0, 0.5, 0.2543], ["Zn", "1a", 0, 0, 0], ["Zn", "2g", 0, 0.5, 0.6309], ["Al", "1b", 0.5, 0.5, 0], ["Ge", "1c", 0.5, 0.5, 0.5], ["Ge", "1d", 0, 0, 0.5], ["Ge", "2g", 0, 0.5, 0.8671]]}}, "values": {"formation_energy_eV_per_atom": -0.412, "energy_above_hull_meV_per_atom": 27, "cohesive_energy_eV_per_atom": 3.12, "band_gap_eV": 0.0, "states_at_fermi_level_per_eV_per_atom": 0.15, "unenhanced_sommerfeld_coefficient_mJ_per_K2_per_mol_of_atoms": 0.36, "density_g_per_cm3": 5.56, "volume_Å3_per_atom": 20.56, "magnetic_order": "none", "dimensions_of_bonding": 3, "is_polar": false, "nearest_neighbours_Å": {"Zn–Ge": 2.5, "Al–Ge": 2.62, "Sr–Zn": 3.35}, "neighbours": {"Sr": "6 Zn (4 at 3.35 and 2 at 3.49 Å), 8 Ge (4 at 3.37 and 4 at 3.39 Å) and 2 Al at 3.49 Å", "Zn1": "4 Ge at 2.62 Å, 4 Al at 3.13 Å and 4 Sr at 3.49 Å", "Zn2": "5 Ge (1 at 2.50 and 4 at 2.59 Å) and 4 Sr at 3.35 Å", "Al": "4 Ge at 2.62 Å, 4 Zn at 3.13 Å and 4 Sr at 3.49 Å", "Ge1 and Ge2": "4 Zn at 2.59 Å, 4 Ge at 3.13 Å and 4 Sr at 3.37 Å [distorted cuboctahedron]", "Ge3": "3 Zn (1 at 2.50 and 2 at 2.62 Å), 2 Al at 2.62 Å and 4 Sr at 3.39 Å"}, "lowest_mixture_of_other_formulas": [{"formula": "SrZn2Ge2", "space_group": "P4/nmm", "share_of_atoms": 0.75, "formation_energy_eV_per_atom": -0.422, "structure_is_by_analogy": true}, {"formula": "SrAl2Ge2", "space_group": "P-3m1", "share_of_atoms": 0.25, "formation_energy_eV_per_atom": -0.489, "structure_is_from": "the Materials Project"}], "energy_above_that_mixture_meV_per_atom": 27}, "notes_on_the_results": {"notes": ["No lower state came from starting with parallel spins."]}, "run_times": {"relaxation_and_ground_state": ["The learned potential PET-MAD, first guess at the structure, which DFT may not use (10 atoms): 12 s on 4 vCPUs (AMD EPYC).", "r²SCAN single point, 5 runs (10 atoms): from 12 s (192 k-points, light settings) to 28 s (432 k-points) on 4 vCPUs (AMD EPYC), summing to 94 s.", "r²SCAN relaxation (10 atoms, 196 k-points, 5 steps): 10 s on 16 vCPUs (AMD EPYC).", "r²SCAN single point with band energies (10 atoms, 256 k-points, bands at 121 k-points): 13 s on 16 vCPUs (AMD EPYC).", "Together these used 13 vCPU-minutes."]}}